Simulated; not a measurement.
{"formula": "TaSe2", "space_group": "P6_3/mmc", "property": "band gap and magnetic moments under pressure", "method": {"name": "r²SCAN+rVV10, from cells of slightly less and more volume with the shape and atoms relaxed, at 0 K", "program": "dft", "known_error": "In our tests of r²SCAN on nine mostly stiff crystals without moments, the gap's dE/d ln V was on average 1.0 eV from the measured one and its dE/dP 7 meV per GPa, though a soft crystal's error per GPa can be many times that, and those tests say nothing of a magnet's slopes."}, "notes": ["Its molecules, chains or layers are only weakly bound to one another, so the modulus, and any slope per GPa, is rough.", "The remaining notes are on the crystal's structure and ground state.", "The ground state's band edges weren't searched for again with spin–orbit coupling, so its gap with that may be too wide. The ground state's two gaps alone don't show whether spin–orbit coupling has inverted the bands.", "The magnetic orders were compared without spin–orbit coupling, which is strong on Ta, and can change which is lowest.", "r²SCAN+rVV10 can choose the wrong magnetic order, or give one to a crystal that really has none."], "caution": "Some of these results are doubtful; see the notes after them.", "values": {"gap_slope_with_pressure_meV_per_GPa": -39.8, "gap_slope_with_log_volume_eV": 1.46, "least_direct_gap_slope_with_log_volume_eV": 1.25, "log_moment_slope_with_log_volume": 0.46, "hydrostatic_bulk_modulus_GPa": 36.8}, "measured": ["Measured on TaSe2 (phase not stated): bulk modulus 44 GPa."], "structure": {"cell": {"a": 3.45, "c": 13.07}, "sites": [["Ta", "2c", "1/3", "2/3", 0.25], ["Se", "4f", "1/3", "2/3", 0.6224]], "relaxed_in": "r²SCAN+rVV10", "starting_structure": "a calculated one from the Materials Project"}, "ground_state": {"method": "r²SCAN+rVV10", "program": "dft", "energy_above_hull_meV_per_atom": 0, "band_gap_eV": 0.16, "band_gap_with_spin_orbit_eV": 0.08, "magnetic_order": "antiferromagnetic"}, "notes_on_the_results": {"notes": ["With 1% less and more volume (steps of 0.01 in ln V), and the shape and atoms relaxed, in the same magnetic order, the pressure changes by +0.38 and −0.35 GPa, which is a bulk modulus of 36.8 GPa. Each 1% of volume changes a by 0.14% and c by 0.72%.", "The r²SCAN+rVV10 gap changes by −15 meV when squeezed and by +15 meV when stretched, so dE/d ln V is 1.46 eV and dE/dP is −39.8 meV per GPa.", "The least direct gap changes by −13 meV when squeezed and by +12 meV when stretched, so its dE/d ln V is 1.25 eV and its dE/dP is −33.8 meV per GPa.", "The integral of the spin density's size, which is 0.23 μB per atom, changes by −0.46% when squeezed and by +0.46% when stretched, so d ln m/d ln V is 0.46.", "Spin–orbit coupling more than halves the gap in r²SCAN+rVV10, so these values, which leave it out, may be far off.", "The remaining notes are on the crystal's structure and ground state.", "In its magnetic order, a distortion shifts atoms by up to 0.02 Å, which is averaged out in the structure that is given.", "Calculated moments can open a gap as narrow as this crystal's in one that is really a metal, as r²SCAN's do in TaSe₂, though a real gap may also be wider."]}, "run_times": {"this_property": ["r²SCAN+rVV10 relaxation in a fixed cell, 6 runs (24 atoms, 108 k-points, spin-polarised): from 47 s (1 step) to 2.6 min (3 steps) on 16 vCPUs, summing to 11 min.", "r²SCAN+rVV10 single point with band energies, 3 runs (24 atoms, 108 k-points, bands at 81 k-points, spin-polarised): 63 to 69 s each on 16 vCPUs (AMD EPYC), summing to 3.3 min.", "Together these used 3.8 vCPU-hours."]}}